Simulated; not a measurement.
{"formula": "ZrMn4Al8", "space_group": "I4/mmm", "property": "surface energy and work function", "of": {"face": "(1 1 0)", "terminations": ["2 Mn, with 2 Al at 0.99 Å beneath it as cut", "2 Al, with 2 Al at 0.72 Å and ZrMn2 at 2.07 Å beneath it as cut"]}, "method": {"name": "r²SCAN on a slab", "program": "dft", "known_error": "In our r²SCAN tests on four faces of Fe and Ni, work functions were 0.25 to 1.0 eV too low, and Fe's mean surface energy matched measurement; other magnets' are untested."}, "notes": ["The slab was started in the crystal's magnetic order, and no other was tried at the face.", "The surface stress is rough: in our test on one face of a metal, it went from 0.8 to 1.9 N/m with the mesh and the thickness.", "The moments are sizes, for each element's outermost atoms, however deep those lie. Each is within a sphere whose radius is about 0.4 of its atom's shortest bond, so a change in that bond at the face changes the value by that alone.", "The cut breaks 31.6 Al–Al (2.80 to 3.26 Å), 25.3 Mn–Al (2.54 to 2.64 Å) and 6.3 Zr–Mn (3.33 Å) bonds per nm², for the two new faces together.", "The slab's two sides differ, so its energy and stress are their means, and any pair of numbers is in the order of the terminations.", "The slab is bare and stoichiometric. A learned potential (PET-OMat) chose its cut and starting positions, from which r²SCAN relaxed it, with its middle held. A reconstruction may have been missed, and no other thickness was tried.", "The remaining notes are on the crystal's structure and ground state.", "r²SCAN can give a metal moments that are too large, or that the real one lacks, and can choose the wrong order."], "values": {"mean_surface_energy_J_per_m2": 1.81, "work_function_eV": [4.11, 4.46], "mean_tensile_surface_stress_averaged_over_directions_N_per_m": 1.3, "outer_atoms_move_out_from_slab_middle_A": [{"Mn": 0.05}, {"Al": -0.03}], "moment_within_spheres_of_topmost_atoms_μB": [{"Mn": 3.82, "Zr": 0.29}, {"Mn": 2.58, "Zr": 0.21}], "their_moment_within_spheres_in_the_crystal_μB": [{"Mn": 2.66, "Zr": 0.33}, {"Mn": 2.66, "Zr": 0.33}]}, "structure": {"cell": {"a": 8.674, "c": 5.159}, "sites": [["Zr", "2a", 0, 0, 0], ["Mn", "8f", 0.25, 0.25, 0.25], ["Al", "8i", 0.338, 0, 0], ["Al", "8j", 0.2798, 0.5, 0]], "relaxed_in": "r²SCAN", "starting_structure": "a calculated one, made by putting other elements into a structure from the Materials Project or the Crystallography Open Database and relaxing it with the learned potential PET-OMat", "slab": {"atoms": 26, "thickness_A": 12.3, "surface_cell": {"a": 5.16, "b": 6.65, "gamma": 67.2}}}, "ground_state": {"method": "r²SCAN", "program": "dft", "energy_above_hull_meV_per_atom": 33, "magnetic_order": "ferromagnetic"}, "notes_on_the_results": {"notes": ["Another cut of this face gives 1.81 J/m²."]}, "run_times": {"this_property": ["The learned potential PET-OMat, first guess at the structure, which DFT may not use (13 atoms): 8 s on 4 vCPUs (AMD EPYC).", "The learned potential PET-OMat, screening and relaxations of candidate slabs, 3 runs (at most 96 atoms): from 75 s (1 face) to 3.5 min (12 faces) on 16 vCPUs (AMD EPYC), summing to 6.0 min.", "r²SCAN relaxation in a fixed cell, 5 runs (spin-polarised, cell with vacuum): from 82 s (26 atoms, 49 k-points, 5 steps) to 12 min (78 atoms, 18 k-points, 6 steps) on 16 vCPUs (Intel Xeon), summing to 21 min.", "r²SCAN single point, 10 runs (spin-polarised): from 30 s (13 atoms, 11×11×11 k-mesh) to 16 min (78 atoms, 45 k-points, cell with vacuum) on 16 vCPUs, summing to 37 min.", "Together these used 17 vCPU-hours.", "These runs were for 5 cuts of its faces together."]}}